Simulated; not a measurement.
{"material": "amorphous SiO₂/largely crystalline HfO₂ with an oxide layer of 50% Nd and 50% P", "family": "dipole layers between amorphous silica and largely crystalline hafnia", "design": {"dopant": "Nd", "codopant": "P", "share": 50}, "added_cations_1e14_per_cm2": {"Nd": 3.63, "P": 3.63}, "method": "Learned potentials made this structure. NEP89 quenched the two films, and PET-MAD relaxed them, and then, with every mass set to 25 u, melted the middle of the stack at 5000 K, held it at 3200 K for 4.5 ps, cooled it to 1400 K in 9 ps and then to 100 K, and relaxed it. r²SCAN in our DFT code at 500 eV (PAW, Γ point, dipole correction) then relaxed it for up to 12 steps, towards 0.12 eV/Å. Atoms tagged 0 stayed where the potentials put them, and those tagged 2 moved as one body. The undoped stacks' and crystalline oxides' values were calculated beforehand in our DFT code, with the same PAW files. A threshold shift is the vacuum step of a blank, which is the same stack with a layer of HfO₂, less this stack's. The learned potential is poor for open 4f shells, so it melted La in place of Nd, and only the DFT relaxation tells the two apart. There Nd is trivalent, with its 4f electrons held in the core, so their levels are left out of the gap. In trials with P alone, no chain of bonds joined the silica to the hafnia in 3 of 16 cells. The shift of such a cell is that of two separate faces with the oxide between them, and not of a bonded gate stack.", "check_against_measurements": "This method missed its check: for six elements, differences between mean shifts were 0.32 V off, where 0.25 was allowed and predicting no change gives 0.44. That supports a large change's direction, and not its size. The other quantities are unchecked. No measured shift was compared for Nd. No measured shift was compared for P.", "limits": "There is no silicon channel, gate metal or fixed charge, and the layer was put at the interface by hand. The potentials have no explicit long-range electrostatics. PET-MAD's energies favour large dipoles more than r²SCAN's do, so it probably exaggerates differences between layers. The slab's free faces can set its gap. The melt's height is fixed by an assumed volume for each oxide, which the added thickness mostly repeats.", "note": "This is one small glass. Its step scatters from glass to glass by 0.6 to 1.2 V, depending on the layer, so only the mean of many is a prediction. A state's shares are as our DFT code divides it among the atoms, and another division would give other shares.", "caution": "Some of these results are doubtful; see the notes after them.", "zero_of_the_shifts": "The blank only adds HfO₂ to HfO₂, which should shift nothing, yet its vacuum step lies 0.26 ± 0.05 V from that of the stack with no layer, for an unknown cause. So the zero of these shifts is unsure by about that much, and those from the blank were mostly more negative than the measured ones.", "threshold_shift_of_all_cells_V": {"mean": -0.519, "standard_error": 0.081, "cells": 128, "mean_from_the_stack_with_no_layer": -0.254}, "r2SCAN": {"vacuum_step_hafnia_less_silica_eV": 0.145, "slab_gap_eV": 3.528, "highest_filled_state_shares": {"Si": 0.01, "O": 0.95, "Hf": 0.03, "P": 0.0, "Nd": 0.01}, "lowest_empty_state_shares": {"Si": 0.26, "O": 0.69, "Hf": 0.0, "P": 0.01, "Nd": 0.04}, "threshold_shift_V": -2.547, "largest_force_left_eV_per_angstrom": 0.53, "dopants": {"Nd": {"effective_coordination_number": 5.74, "oxygen_bond_angstrom": 2.396, "share_of_its_oxygens_on_Si": 0.2, "share_of_its_oxygens_on_Hf": 0.6}, "P": {"effective_coordination_number": 3.96, "oxygen_bond_angstrom": 1.542, "share_of_its_oxygens_on_Si": 0.25, "share_of_its_oxygens_on_Hf": 0.44}}, "Si_O_Si_bridges": 42, "oxygens_on_one_Si": 12, "O_O_bonds": 0}, "structure_from_the_learned_potentials": {"cell_angstrom": [10.5, 10.5, 30.0], "elements": "Si O O O O O Si Si Si O O Si O O O O Si O Si O O Si Si O O O Si O O Si O O Si Si O Si O Si O O Si Si Si O O O O O Si O O O O O O O O O Si O O O Si O Si O Si O O O Si O Hf Hf Hf O O O O O O O O O O O O Hf Hf Hf O O Hf Hf Hf O Hf Hf O Hf Hf O O O O O Hf O O O Hf Hf O Hf O O O Hf O Hf O O O O O O O O Hf O O O O O O Hf Hf Hf O Hf O O O O O O O O P O P Nd P Nd O O O O Nd O O O Nd P O O O O", "tags": "111000101110100101011000000101000111100011001001010100101011011010010101222211222112211111121122212121211122111121112212211112222212212122211122111111111111111111111111", "positions_angstrom": [[9.732, 5.968, 11.058], [9.165, 5.153, 9.802], [3.254, 7.48, 9.889], [1.648, 9.165, 5.622], [3.771, 7.743, 5.244], [7.476, 1.032, 5.885], [3.655, 8.83, 16.501], [8.667, 5.42, 8.299], [8.289, 8.453, 10.811], [8.926, 2.815, 11.189], [3.479, 2.542, 10.811], [5.131, 8.196, 6.032], [9.131, 9.439, 11.868], [7.151, 5.95, 8.179], [3.136, 3.356, 7.188], [7.634, 0.898, 10.008], [9.757, 3.975, 6.276], [8.46, 6.952, 11.45], [4.71, 3.02, 7.16], [5.103, 0.554, 10.236], [1.95, 4.212, 9.441], [0.182, 9.459, 6.238], [2.316, 7.725, 5.941], [6.136, 0.165, 7.908], [9.752, 8.157, 5.901], [8.655, 4.036, 7.465], [6.038, 0.501, 6.348], [1.359, 9.006, 11.079], [9.465, 2.635, 5.471], [2.301, 3.65, 10.927], [4.958, 1.707, 6.222], [1.26, 6.576, 5.522], [10.224, 6.617, 6.086], [2.063, 7.534, 11.02], [2.602, 5.608, 14.425], [4.921, 2.191, 10.196], [4.152, 9.594, 17.891], [5.891, 5.716, 7.19], [1.317, 1.88, 8.489], [0.708, 3.971, 6.993], [6.428, 10.433, 9.484], [3.308, 5.855, 13.036], [0.189, 0.71, 8.648], [9.818, 6.382, 7.658], [5.878, 9.676, 19.861], [0.458, 9.828, 7.814], [9.933, 0.17, 5.523], [6.185, 2.785, 11.102], [9.016, 1.282, 6.239], [0.905, 2.944, 11.501], [6.062, 6.858, 6.016], [0.01, 0.502, 10.219], [9.345, 1.273, 7.86], [4.539, 5.926, 8.081], [0.71, 6.578, 10.843], [2.402, 7.455, 7.551], [9.497, 8.57, 9.699], [9.585, 5.311, 5.348], [10.37, 9.502, 10.769], [2.701, 4.798, 11.907], [4.741, 8.423, 7.602], [7.892, 10.007, 14.782], [5.366, 10.483, 18.52], [5.104, 2.772, 8.704], [7.578, 1.862, 11.304], [5.697, 9.625, 5.525], [1.774, 3.389, 8.058], [9.879, 4.818, 12.257], [5.662, 4.224, 6.59], [4.904, 5.696, 12.965], [3.788, 7.325, 8.358], [6.871, 8.968, 10.156], [4.424, 4.454, 24.316], [7.924, 9.706, 24.334], [6.173, 1.789, 23.219], [7.924, 0.674, 22.941], [0.912, 7.559, 19.103], [7.936, 2.076, 19.008], [6.175, 8.412, 24.703], [4.424, 3.201, 22.731], [7.927, 8.456, 22.748], [6.909, 6.48, 16.449], [3.948, 5.02, 18.06], [6.171, 5.601, 24.748], [6.17, 0.355, 24.755], [5.052, 1.556, 18.839], [8.113, 4.912, 14.898], [9.905, 6.128, 18.978], [2.534, 5.922, 19.374], [8.946, 1.154, 14.798], [2.621, 9.717, 20.441], [4.424, 0.673, 22.934], [2.846, 5.323, 16.421], [1.163, 3.202, 20.61], [4.423, 9.708, 24.331], [0.923, 0.675, 22.934], [0.923, 4.455, 24.321], [7.779, 3.281, 20.621], [4.426, 8.453, 22.747], [6.933, 2.08, 17.193], [7.922, 4.454, 24.319], [9.201, 5.752, 17.035], [2.673, 0.358, 24.752], [2.209, 9.555, 16.091], [5.92, 4.144, 20.159], [1.351, 5.499, 17.7], [2.675, 7.044, 23.228], [9.67, 3.162, 24.694], [9.683, 2.247, 20.997], [6.609, 10.496, 17.442], [4.496, 2.735, 20.503], [0.904, 8.765, 20.627], [9.676, 8.414, 24.704], [7.955, 8.529, 20.594], [3.415, 7.269, 16.621], [0.275, 0.318, 15.23], [7.924, 5.929, 22.936], [9.673, 1.792, 23.223], [6.293, 7.396, 21.07], [9.675, 7.045, 23.229], [2.675, 5.602, 24.749], [9.62, 9.939, 20.139], [0.646, 5.087, 20.167], [9.588, 7.39, 21.056], [2.696, 1.9, 21.136], [2.675, 3.162, 24.686], [0.919, 3.202, 22.737], [9.674, 0.357, 24.756], [2.674, 1.791, 23.217], [7.923, 3.202, 22.734], [8.44, 4.961, 19.771], [9.673, 5.602, 24.749], [0.925, 5.927, 22.935], [8.183, 7.651, 18.823], [0.924, 8.452, 22.747], [9.778, 1.129, 18.867], [0.923, 9.709, 24.33], [6.174, 7.044, 23.227], [6.172, 3.16, 24.688], [4.22, 8.579, 20.661], [2.542, 7.225, 21.167], [3.023, 4.237, 20.372], [4.425, 5.927, 22.93], [2.674, 8.414, 24.701], [4.92, 1.797, 16.244], [4.179, 7.202, 19.309], [8.882, 1.34, 16.847], [7.496, 1.278, 12.766], [0.696, 9.8, 16.32], [4.961, 4.244, 15.517], [7.908, 5.289, 16.349], [8.056, 8.575, 16.586], [10.051, 3.267, 12.172], [6.035, 5.948, 18.824], [0.48, 10.357, 17.732], [7.266, 4.141, 17.193], [4.744, 9.195, 15.369], [2.782, 3.179, 15.896], [6.315, 4.149, 13.581], [0.737, 2.362, 18.889], [2.783, 7.284, 12.416], [10.343, 8.544, 16.169], [5.7, 0.356, 14.317], [4.186, 2.902, 15.426], [9.91, 2.609, 13.501], [6.231, 1.911, 21.212], [4.394, 2.43, 13.941], [7.214, 2.189, 15.165]]}, "structure_after_r2SCAN": {"cell_angstrom": [10.5, 10.5, 30.0], "elements": "Si O O O O O Si Si Si O O Si O O O O Si O Si O O Si Si O O O Si O O Si O O Si Si O Si O Si O O Si Si Si O O O O O Si O O O O O O O O O Si O O O Si O Si O Si O O O Si O Hf Hf Hf O O O O O O O O O O O O Hf Hf Hf O O Hf Hf Hf O Hf Hf O Hf Hf O O O O O Hf O O O Hf Hf O Hf O O O Hf O Hf O O O O O O O O Hf O O O O O O Hf Hf Hf O Hf O O O O O O O O P O P Nd P Nd O O O O Nd O O O Nd P O O O O", "tags": "111000101110100101011000000101000111100011001001010100101011011010010101222211222112211111121122212121211122111121112212211112222212212122211122111111111111111111111111", "positions_angstrom": [[9.706, 5.997, 11.061], [9.166, 5.163, 9.796], [3.231, 7.486, 9.874], [1.648, 9.165, 5.622], [3.771, 7.743, 5.244], [7.476, 1.032, 5.885], [3.482, 8.885, 16.534], [8.667, 5.42, 8.299], [8.268, 8.488, 10.788], [8.861, 2.841, 11.238], [3.422, 2.556, 10.792], [5.131, 8.196, 6.032], [9.101, 9.468, 11.855], [7.151, 5.95, 8.179], [3.136, 3.356, 7.188], [7.59, 0.937, 10.057], [9.757, 3.975, 6.276], [8.429, 6.984, 11.403], [4.71, 3.02, 7.16], [5.058, 0.579, 10.211], [1.921, 4.223, 9.431], [0.182, 9.459, 6.238], [2.316, 7.725, 5.941], [6.136, 0.165, 7.908], [9.752, 8.157, 5.901], [8.655, 4.036, 7.465], [6.038, 0.501, 6.348], [1.345, 9.024, 11.067], [9.465, 2.635, 5.471], [2.252, 3.674, 10.935], [4.958, 1.707, 6.222], [1.26, 6.576, 5.522], [10.224, 6.617, 6.086], [2.045, 7.548, 11.023], [2.606, 5.637, 14.406], [4.879, 2.214, 10.207], [4.132, 9.607, 17.873], [5.891, 5.716, 7.19], [1.317, 1.88, 8.489], [0.708, 3.971, 6.993], [6.403, 10.469, 9.5], [3.321, 5.869, 13.022], [0.189, 0.71, 8.648], [9.818, 6.382, 7.658], [5.853, 9.622, 19.83], [0.458, 9.828, 7.814], [9.933, 0.17, 5.523], [6.123, 2.827, 11.115], [9.016, 1.282, 6.239], [0.842, 2.989, 11.506], [6.062, 6.858, 6.016], [0.01, 0.52, 10.215], [9.345, 1.273, 7.86], [4.539, 5.926, 8.081], [0.683, 6.603, 10.834], [2.402, 7.455, 7.551], [9.48, 8.618, 9.68], [9.585, 5.311, 5.348], [10.355, 9.525, 10.776], [2.654, 4.836, 11.889], [4.741, 8.423, 7.602], [7.877, 10.099, 14.936], [5.362, 10.453, 18.508], [5.104, 2.772, 8.704], [7.503, 1.898, 11.363], [5.697, 9.625, 5.525], [1.774, 3.389, 8.058], [9.829, 4.862, 12.265], [5.662, 4.224, 6.59], [4.901, 5.666, 12.911], [3.788, 7.325, 8.358], [6.848, 8.995, 10.136], [4.47, 4.358, 24.374], [7.971, 9.611, 24.392], [6.22, 1.694, 23.277], [7.97, 0.579, 23.0], [0.936, 7.458, 19.151], [7.909, 2.057, 19.093], [6.222, 8.316, 24.762], [4.472, 3.105, 22.789], [7.974, 8.36, 22.807], [6.898, 6.625, 16.592], [3.972, 5.063, 18.022], [6.218, 5.505, 24.807], [6.217, 0.26, 24.813], [5.094, 1.531, 18.868], [7.88, 5.01, 14.92], [9.962, 6.005, 18.957], [2.574, 5.842, 19.386], [8.877, 1.276, 14.911], [2.67, 9.612, 20.482], [4.47, 0.578, 22.992], [2.833, 5.352, 16.414], [1.194, 3.052, 20.636], [4.47, 9.612, 24.389], [0.97, 0.579, 22.993], [0.97, 4.36, 24.38], [7.791, 3.261, 20.696], [4.473, 8.358, 22.806], [6.879, 2.169, 17.301], [7.969, 4.358, 24.378], [9.163, 5.72, 17.0], [2.72, 0.262, 24.81], [2.001, 9.66, 16.41], [5.94, 4.1, 20.199], [1.335, 5.422, 17.716], [2.722, 6.948, 23.286], [9.717, 3.066, 24.753], [9.7, 2.183, 21.021], [6.592, 10.509, 17.397], [4.534, 2.676, 20.571], [0.994, 8.633, 20.709], [9.723, 8.318, 24.763], [8.084, 8.431, 20.675], [3.223, 7.326, 16.662], [0.177, 0.334, 15.229], [7.971, 5.834, 22.994], [9.72, 1.697, 23.281], [6.335, 7.34, 21.097], [9.722, 6.949, 23.288], [2.722, 5.507, 24.807], [9.643, 9.857, 20.254], [0.656, 4.919, 20.139], [9.655, 7.279, 21.128], [2.751, 1.811, 21.193], [2.722, 3.066, 24.745], [0.966, 3.106, 22.796], [9.722, 0.261, 24.814], [2.72, 1.695, 23.276], [7.97, 3.106, 22.792], [8.438, 4.922, 19.771], [9.72, 5.506, 24.808], [0.972, 5.831, 22.993], [8.244, 7.601, 18.872], [0.971, 8.357, 22.806], [9.694, 1.042, 18.954], [0.97, 9.613, 24.388], [6.221, 6.949, 23.286], [6.219, 3.064, 24.746], [4.296, 8.498, 20.713], [2.57, 7.126, 21.208], [3.042, 4.129, 20.348], [4.472, 5.831, 22.989], [2.72, 8.319, 24.76], [4.83, 1.841, 16.334], [4.218, 7.149, 19.347], [8.846, 1.59, 16.901], [7.374, 1.362, 12.837], [0.476, 9.692, 16.221], [4.851, 4.258, 15.52], [7.797, 5.372, 16.387], [8.227, 8.589, 16.71], [9.996, 3.311, 12.201], [6.117, 5.953, 18.949], [-0.259, 9.975, 17.595], [7.133, 4.245, 17.25], [4.382, 9.28, 15.269], [2.684, 3.175, 15.872], [6.203, 4.044, 13.664], [0.811, 2.037, 18.958], [2.794, 7.306, 12.399], [10.334, 8.387, 15.752], [5.699, 0.377, 14.58], [4.1, 2.895, 15.459], [9.866, 2.68, 13.54], [6.274, 1.86, 21.269], [4.386, 2.38, 13.998], [7.108, 2.271, 15.25]]}, "notes_on_the_results": {"known_limit": "Where our DFT code holds a lanthanide's 4f shell in the core, it uses pslibrary's PAW files with an added f projector. That projector was set by agreement with VASP, so a repeat in VASP isn't wholly independent. "}, "run_times": ["melt and quench of 2 cells with the learned potential PET-MAD, 64 runs (168 atoms): 2,090 to 5,038 s each on 4 vCPUs (AMD EPYC, Intel Xeon).", "r²SCAN relaxation in our DFT code, 128 runs (168 atoms): 156 to 801 s each on 16 vCPUs (AMD EPYC, Intel Xeon).", "HSE06 single point in our DFT code, 4 runs (168 atoms): 459 to 855 s each on 16 vCPUs (AMD EPYC, Intel Xeon)."]}